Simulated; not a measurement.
{"formula": "Tb3SbO7", "space_group": "Cmcm", "property": "large polarons", "method": {"name": "r²SCAN, by Fröhlich's model and Feynman's solution of it, from the band masses, the Born charges and the vibrations at Γ", "program": "our DFT code", "known_error": "In our tests on six simple semiconductors and halides, the electrons' coupling lay within 20% of the value that follows from measurements in five (listed by Devreese, arXiv:cond-mat/0004497) and was half of it in CuCl (whose measured phonon we took from memory), and holes, edges of d or f bands and compounds of Pb, Bi or Po weren't tested; none of those tests used our PAW files with 4f in the core."}, "notes": ["Spin–orbit coupling is left out. Where an edge is made of the levels of Sb, other than s levels, it can change that carrier's mass severalfold, and the other values change with the mass.", "With 4f held in the core, the band edges are those of the other electrons, and the real crystal may have a 4f level between them.", "Masses are in electron masses, at the polar phonons' energy from each band edge, and α is the Fröhlich coupling. The model leaves out short-range forces, which can trap a carrier whatever its α.", "Here k is in the reciprocal vectors of the cell that is given.", "The remaining notes are on the crystal's structure and ground state.", "Tb is calculated as trivalent, with its 4f electrons held in the core, so their moment and levels are left out. Its PAW file is pslibrary's, regenerated with an added f projector that was set by agreement with VASP.", "Tb's filled 4f level can really lie above the anions' bands, and narrow the gap greatly.", "The gap in r²SCAN is usually too narrow, unless a real 4f level lies inside it.", "The ground state's values with spin–orbit coupling are our DFT code's without it, plus the changes that VASP finds in r²SCAN, since our DFT code can't add it with our PAW files that hold 4f electrons in the core."], "caution": "Some of these results are doubtful; see the notes after them.", "values": {"electron_frohlich_coupling": 2.8, "electron_polaron_binding_meV": 142, "electron_polaron_mass_m_e": 0.95, "hole_frohlich_coupling": 4.84, "hole_polaron_binding_meV": 262, "hole_polaron_mass_m_e": null, "mean_longitudinal_polar_phonon_meV": 49}, "structure": {"cell": {"a": 7.447, "b": 10.536, "c": 7.49}, "sites": [["Tb", "4a", 0, 0, 0], ["Tb", "8g", 0.2338, 0.2663, 0.25], ["Sb", "4b", 0, 0.5, 0], ["O", "4c", 0, 0.1365, 0.25], ["O", "4c", 0, 0.4324, 0.25], ["O", "4c", 0, 0.8701, 0.25], ["O", "16h", 0.1955, 0.3759, 0.5299]], "relaxed_in": "r²SCAN", "starting_structure": "a calculated one from the Materials Project"}, "ground_state": {"method": "r²SCAN", "program": "our DFT code", "energy_above_hull_meV_per_atom": 0, "magnetic_order_without_4f_moments": "none"}, "notes_on_the_results": {"notes": ["ε∞ is 3.99 and ε₀ is 30.6, and 1/ε∞ − 1/ε₀, as a mean over directions, is 0.212. The longitudinal polar modes that screen most lie between 9 and 89 meV. One mean stands for them only roughly.", "Electrons, at Γ: the conductivity mass is 0.53, and α uses ⟨√m⟩² = 0.53. Summed over the polar modes, α is 2.80, and with a mean phonon of 49 meV the length √(ħ/2mω) is 12.1 Å. The polaron is bound by 142 meV, and its mass is 0.95.", "Holes, at the zone-boundary point k = (0, 1, 0): the conductivity mass is 1.5, and α uses ⟨√m⟩² = 1.7. Summed over the polar modes, α is 4.84, and with a mean phonon of 50 meV the length √(ħ/2mω) is 6.7 Å. The polaron is bound by 262 meV, and its mass is 11. With the band's anisotropy, the coupling is taken to add to the polaron's mass as α = 6.19 would in a round band. By direction and band, the masses run from about 0.72 to 3.1 or more, so one mass stands for them only roughly. The polaron's mass counts as no value, since at so strong a coupling it rises steeply with any error in α, and the carrier may trap itself.", "The remaining notes are on the crystal's structure and ground state.", "Learned potentials relaxed some other structures of this formula and put them higher, and DFT didn't calculate them, so one may still be lower."]}, "run_times": {"this_property": ["Our DFT code, r²SCAN DFPT Γ-point phonons, permittivity and Born charges with their ground state (22 atoms, 36 k-points, 144-point k-mesh for the field's response in a reduced basis): 8.4 min on 16 vCPUs (Intel Xeon).", "Our DFT code, r²SCAN single point with band energies, 2 runs (22 atoms, 36 k-points, bands at 56 k-points): 7 to 10 s each on 16 vCPUs (Intel Xeon).", "Together these used 2.3 vCPU-hours."]}}